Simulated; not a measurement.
{"formula": "K2Al2O(OH)6", "space_group": "Aea2", "property": "effective masses", "method": {"name": "r²SCAN without spin–orbit coupling or phonons, as the bare bands' conductivity masses, averaged over each edge's carriers at 300 K", "program": "The DFT code and BoltzTraP2 26.3.1", "known_error": "We have no test on bands as narrow as its holes', whose masses depend strongly on the functional, and whose real carriers often hop as small polarons, while in our tests the electrons' masses of 12 semiconductors were 8% off HSE06's."}, "notes": ["A carrier's mass is the harmonic mean over directions.", "The distance to the next band is the least at one k-point, among the states within 0.1 eV of the edge.", "A density-of-states mass gives the effective density of states at 300 K, and can lie under the conductivity mass where a band isn't parabolic.", "The remaining notes are on the crystal's structure and ground state.", "The gap in r²SCAN is typically 20 to 30% too narrow, by our tests."], "values": {"electron_mass_mₑ": 0.49, "electron_masses_by_direction_mₑ": {"along b": 0.48, "along a": 0.48, "along c": 0.49}, "electron_density_of_states_mass_mₑ": 0.48, "effective_density_of_conduction_states_at_300_K_per_cm3": 8.4e+18, "conduction_bottom_at": "Γ", "distance_to_the_next_conduction_band_eV": 1.48, "hole_mass_mₑ": 6.7, "hole_masses_by_direction_mₑ": {"along c": 4.1, "along b": 7.2, "along a": 15}, "hole_density_of_states_mass_mₑ": 5.7, "effective_density_of_valence_states_at_300_K_per_cm3": 3.4e+20, "valence_top_at": "Γ", "distance_to_the_next_valence_band_eV": 0.0}, "structure": {"cell": {"a": 10.092, "b": 7.53, "c": 9.983}, "sites": [["K", "8b", 0.1988, 0.03, 0], ["Al", "8b", 0.0063, 0.2099, 0.263], ["O", "4a", 0, 0, 0.195], ["O", "8b", 0.0663, 0.2218, 0.429], ["O", "8b", 0.1207, 0.3338, 0.164], ["O", "8b", 0.147, 0.1769, 0.7569], ["H", "8b", 0.0086, 0.1816, 0.5002], ["H", "8b", 0.1278, 0.4578, 0.1938], ["H", "8b", 0.2257, 0.2407, 0.7262]], "relaxed_in": "r²SCAN", "starting_structure": "a calculated one from the Open Quantum Materials Database"}, "ground_state": {"method": "r²SCAN", "program": "dft", "energy_above_hull_meV_per_atom": 0, "magnetic_order": "none"}, "run_times": {"this_property": ["r²SCAN single point with band energies, 5 runs (34 atoms, 32 k-points): from 13 s (bands at 32 k-points) to 46 s (bands at 320 k-points) on 16 vCPUs, summing to 2.3 min.", "BoltzTraP2, band interpolation and Boltzmann transport (34 atoms, 9 bands, 251 irreducible k-points): 4 s on 4 vCPUs (AMD EPYC).", "Together these used 37 vCPU-minutes."]}}